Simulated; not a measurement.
{"formula": "GeTe", "space_group": "R3m", "property": "a dopant's or impurity's charge states, levels and formation energy", "of": {"defect": "K on Ge's site"}, "series": ["Guests on Ge's site in GeTe (R3m)", "K on Ge's site in different crystals"], "results": {"r²SCAN+rVV10": {"method": {"name": "r²SCAN+rVV10 supercell at one k-point, searched from several starting structures in PBEsol, corrected for its size, and set against HSE06's band edges, with the energies of the states that are stable or nearly so from a larger supercell of 100 atoms at four k-points", "program": "VASP 6.6.1 for the supercells and the alignment of the band edges, and our DFT code for the host's permittivities, gap in HSE06 and competing phases, with our own scripts for the search, the relaxations and the size correction", "known_error": "As it's run here, 23 levels of single acceptors were 0.20 eV from measured ones on average, or 48% of their mean depth, and mostly too deep. It gave no value for 1 more, which may be the harder ones. For impurities of all sorts it missed our pass mark in Ge, since it lacked over a fifth of the levels and it often mistook the change from one guest to another: 29 levels were 24% of the gap off on average, and mostly too high. The tests of the method as it's run here weren't blind: the calculation, and our rules for which values count, were refined after results on those cases had been seen, though nothing was fitted to them. With earlier builds and no larger supercell, a blind test missed our pass mark on 15 acceptors, whose depths were 0.20 eV from measured ones on average (75% of the mean depth), and mostly too large. Formation energies were checked only for 8 interstitial 3d metals in Si, and were 0.43 eV (16%) from measured ones on average, and mostly too low.", "formation_energies": "They are VASP's, all lowered by 0.01 eV, which is our DFT code's difference from it on single points at a charge of −1, each with its own elements. That is because VASP's PAW files here are lighter."}, "values": {"host_band_gap_in_HSE06_eV": 0.72, "stable_charges": [0, -1], "transition_levels": [{"charges": "0/-1", "rests_on": "a hydrogen-like model with r²SCAN's band mass", "above_valence_band_eV": 0.0, "below_conduction_band_eV": 0.72, "kind": "shallow acceptor"}], "formation_energy_with_fermi_level_at_valence_band_top_eV": {"0": 0.84, "-1": 0.84}, "formation_energy_with_fermi_level_in_mid_gap_eV": 0.48, "growth_for_these_energies": {"favours_the_defect": "most", "chemical_potentials_from_elements_at_0_K_eV": {"K": -2.15, "Ge": 0.0}, "in_equilibrium_with": ["solid K₂GeTe₃ (structure by analogy)"]}}, "bader_charges": {"method": "Bader's partition of r²SCAN+rVV10's density in our DFT code, on VASP's structures and spins, in units of e. They are usually much smaller than formal charges.", "by_the_cell's_charge": {"−1": {"guest": 0.73, "atom_that_it_replaces": 0.39, "nearest_neighbours": [{"element": "Te", "count": 6, "mean_charge": -0.51, "in_the_perfect_crystal": -0.39}]}}}, "second_code": {"method": "Our DFT code repeated the stable states in r²SCAN+rVV10 as single points on VASP's structures and spins, with its own PAW files and its own energies of the elements. It then searched each for a lower electronic state, with the spin free and the atoms held. The structures, the band edges, any change in a larger supercell and any hydrogen-like estimate are taken from the first calculation, so those aren't checked.", "formation_energy_from_the_elements_in_mid_gap": {"VASP_eV": -1.66, "dft_eV": -1.66, "difference_as_percent": -0.4}, "search_by_charge": {"−1": "It found no state more than 0.05 eV lower."}}}, "HSE06": {"method": {"name": "HSE06 supercell at one k-point, with the atoms relaxed from where r²SCAN+rVV10 left them after a search in PBEsol, and corrected for its size, with r²SCAN+rVV10's changes of energy in a larger supercell of 100 atoms at four k-points", "program": "Our DFT code, after the semilocal runs in VASP 6.6.1, with our own scripts for the search, the relaxations and the size correction", "known_error": "As it's run here, 22 levels of single acceptors were 0.12 eV from measured ones on average, or 29% of their mean depth. It gave no value for 2 more, which may be the harder ones. For impurities of all sorts it missed our pass mark in Ge, since it lacked over a fifth of the levels and it often mistook the change from one guest to another: 30 levels were 24% of the gap off on average, and mostly too high. The tests of the method as it's run here weren't blind: the calculation, and our rules for which values count, were refined after results on those cases had been seen, though nothing was fitted to them."}, "values": {"host_band_gap_eV": 0.72, "stable_charges": [0, -1], "transition_levels": [{"charges": "0/-1", "rests_on": "a hydrogen-like model with r²SCAN's band mass", "above_valence_band_eV": 0.0, "below_conduction_band_eV": 0.72, "kind": "shallow acceptor"}]}}, "DD-RSH-CAM": {"method": {"name": "DD-RSH-CAM supercell at one k-point, with the atoms relaxed from where r²SCAN+rVV10 left them after a search in PBEsol, and corrected for its size, with r²SCAN+rVV10's changes of energy in a larger supercell of 100 atoms at four k-points", "program": "Our DFT code, after the semilocal runs in VASP 6.6.1, with our own scripts for the search, the relaxations and the size correction", "known_error": "As it's run here, 20 levels of single acceptors were 0.53 eV from measured ones on average, or 122% of their mean depth, and mostly too deep. We count that as a miss. It gave no value for 4 more, which may be the harder ones. For impurities of all sorts it missed our pass mark in Ge, since it lacked over a fifth of the levels and it often mistook the change from one guest to another: 30 levels were 23% of the gap off on average, and mostly too high. The tests of the method as it's run here weren't blind: the calculation, and our rules for which values count, were refined after results on those cases had been seen, though nothing was fitted to them."}, "values": {"host_band_gap_eV": 0.54, "stable_charges": [0, -1], "transition_levels": [{"charges": "0/-1", "rests_on": "a hydrogen-like model with r²SCAN's band mass", "above_valence_band_eV": 0.0, "below_conduction_band_eV": 0.54, "kind": "shallow acceptor"}]}}}, "agreement": "The functionals r²SCAN+rVV10, HSE06 and DD-RSH-CAM agree that this defect can turn negative (an acceptor level), and that it is stable at a charge of 0 and −1. A level counts here however deep it is, and needn't dope the crystal. The one level that can be compared is (0/−1): r²SCAN+rVV10, HSE06 and DD-RSH-CAM make it shallow by the same hydrogen-like model, and differ by under 1% of the gap. These results aren't independent: the hybrids start from r²SCAN+rVV10's structures and spins, or from each other's, and try no other charge, and r²SCAN+rVV10 takes HSE06's band edges.", "formation_energy_from_the_elements_in_mid_gap": {"about": "The guest comes from its element at 0 K, and any atom that it replaces returns to its own, so no compound limits their chemical potentials. The Fermi level is in the middle of HSE06's gap, and each method has its own lowest charge there. The elements have r²SCAN's structures and magnetic orders in each method, but for weak moments and moves worth under 0.05 eV, and any change that r²SCAN found in a larger supercell is added in each. Unless it's noted otherwise, the r²SCAN and rev-vdW-DF2 values are VASP's, shifted by our DFT code's difference from it on single points in r²SCAN. The HSE06 value comes from the same code and supercells as its levels, with no dispersion forces. The rev-vdW-DF2 value comes from single points in VASP on r²SCAN's structures and spins, at each charge within 0.5 eV of the lowest in r²SCAN. HSE06's and rev-vdW-DF2's formation energies haven't been checked against measurements.", "r²SCAN+rVV10": {"program": "VASP, shifted towards our DFT code", "charge": -1, "energy_eV": -1.66}, "HSE06": {"program": "our DFT code", "charge": -1, "energy_eV": -1.42, "by_charge_with_fermi_level_at_valence_band_top_eV": {"−1": -1.06}}, "rev-vdW-DF2": {"program": "VASP, shifted towards our DFT code", "charge": -1, "energy_eV": -1.17}, "agreement": {"on_the_sign": "they agree", "spread_eV": 0.49, "spread_as_percent_of_the_mean_size": 35}}, "explaining_quantities": {"about": "These are for the first supercell, and the charges that came out stable, except those whose energy is only an estimate. Each functional relaxes from the last one's structure, and stops once it's predicted to gain under 8 meV more (16 in r²SCAN, after its first step), so distances may be a few hundredths of an Å off its own minimum, or still the last one's. One k-point can split bonds that should be equal, by as much as 6% for a soft centre in a narrow gap, and so a splitting of that size doesn't show a real distortion. A guest's move off its site may be false too. Orbitals are Kohn–Sham ones at the supercell's one k-point, which misses the band edges, and count from that functional's own valence-band top with no correction for the cell's charge, so they aren't transition levels. The nearest atoms needn't all be bonded.", "host_band_edges_on_r²SCAN+rVV10's_structure_with_the_mean_potentials_aligned": {"r²SCAN+rVV10": {"valence_band_top_eV": 0.0, "conduction_band_bottom_eV": 0.52}, "HSE06": {"valence_band_top_eV": -0.11, "conduction_band_bottom_eV": 0.61}}, "host_static_permittivity_in_r²SCAN_principal_values": [39.2, 105.8, 105.8], "r²SCAN+rVV10": {"moments_and_shares": "within VASP's atomic spheres", "nearest_atoms_of_the_replaced_atom_Å": {"Te": [2.8, 2.86, 2.86, 3.17, 3.18, 3.23]}, "by_charge": {"-1": {"nearest_atoms_Å": {"Te": [3.18, 3.18, 3.18, 3.2, 3.23, 3.23]}, "guest_off_its_site_Å": 0.24, "largest_move_of_a_host_atom_Å": 0.27, "the_cell's_moment_μB": 0, "highest_filled_orbital": {"eV": -0.35, "percent_on_the_guest": 1}, "lowest_empty_orbital": {"eV": 0.85, "percent_on_the_guest": 0}}}}, "HSE06": {"moments_and_shares": "Hirshfeld's and Voronoi's, in our DFT code", "nearest_atoms_of_the_replaced_atom_Å": {"Te": [2.8, 2.86, 2.86, 3.18, 3.18, 3.23]}, "by_charge": {"-1": {"nearest_atoms_Å": {"Te": [3.2, 3.22, 3.23, 3.23, 3.24, 3.24]}, "guest_off_its_site_Å": 0.21, "largest_move_of_a_host_atom_Å": 0.28, "the_cell's_moment_μB": 0, "highest_filled_orbital": {"eV": -0.41, "percent_on_the_guest": 1}, "lowest_empty_orbital": {"eV": 1.13, "percent_on_the_guest": 0}}}}, "DD-RSH-CAM": {"moments_and_shares": "Hirshfeld's and Voronoi's, in our DFT code", "nearest_atoms_of_the_replaced_atom_Å": {"Te": [2.81, 2.87, 2.87, 3.17, 3.17, 3.22]}, "by_charge": {"-1": {"nearest_atoms_Å": {"Te": [3.19, 3.24, 3.24, 3.24, 3.25, 3.25]}, "guest_off_its_site_Å": 0.2, "largest_move_of_a_host_atom_Å": 0.28, "the_cell's_moment_μB": 0, "highest_filled_orbital": {"eV": -0.39, "percent_on_the_guest": 1}, "lowest_empty_orbital": {"eV": 0.85, "percent_on_the_guest": 0}}}}}, "structure": {"host": {"relaxed_in": "r²SCAN+rVV10", "relaxed_by": "our DFT code", "cell": {"a": 4.171, "c": 10.808}, "sites": [["Ge", "3a", 0, 0, 0], ["Te", "3a", 0, 0, 0.4678]], "starting_structure": "a calculated one from the Materials Project"}, "defect_in_r²SCAN+rVV10": {"supercell_vectors_Å": [[0.0, 0.0, -10.808], [10.428, 6.021, -3.603], [0.0, -12.042, -3.603]], "the_16_nearest_atoms_from_the_guest_by_charge_Å": {"-1": [["Te", 2.16, 1.25, -1.97], ["Te", 0.04, -2.47, -2.01], ["Te", -2.12, 1.28, -2.01], ["Te", -2.19, -1.26, 1.96], ["Te", 0.05, 2.58, 1.94], ["Te", 2.27, -1.24, 1.94], ["Ge", 2.1, -3.59, 0.31], ["Ge", -2.07, 3.61, 0.32], ["Ge", 4.16, -0.04, 0.35], ["Ge", 2.05, 3.63, 0.35], ["Ge", -2.13, -3.61, 0.33], ["Ge", -4.2, -0.03, 0.33], ["Ge", -2.08, -1.2, -3.47], ["Ge", 2.09, -1.2, -3.47], ["Ge", 0.01, 2.42, -3.47], ["Ge", -0.05, -2.43, 3.83]]}}}, "notes": {"on all the methods": ["Charges from +1 to −1 were calculated, in a supercell of 50 atoms whose images lie 10.8 Å apart. There, at one mean-value k-point, away from Γ, VASP relaxed 21 defect structures with PBEsol, and then, with r²SCAN+rVV10, the best at each charge that the defect held. A relaxation stops, often at its first step in the second functional, once it is predicted to gain under 4 meV more in the first or 8 meV in the second (16 after its first step), and that gain is counted. One that runs out of steps may have up to 50 meV left. The size correction (after Kumagai and Oba) uses a static permittivity of 39 to 106 by axis. Of the structures in PBEsol, 4 began from random distortions, at a charge of −1. Where PBEsol left other forms near the best there, the lowest few were relaxed in r²SCAN+rVV10 too. That stage found no clearly lower state that is counted.", "Only the nearest neighbours are listed, so longer bonds may be left out.", "Every value leaves out spin–orbit coupling, which in r²SCAN+rVV10 narrows the host's gap by 0.10 eV (20%).", "The host was relaxed with its symmetry kept. On a coarser k-mesh that both codes took, VASP's gap with the supercell's PAW files differs from our DFT code's in HSE06 by −0.020 eV (−2.7%), and in DD-RSH-CAM by +0.030 eV (+5.5%).", "DD-RSH-CAM's share of exact exchange comes from the electronic permittivity in r²SCAN, and wasn't made self-consistent. Fitted to the screening in the random-phase approximation on r²SCAN's bands, its inverse range is 1.21 Å⁻¹.", "The search can still miss a lower structure. In 91 settled defects of a random sample, twelve further random starting structures at each charge that they held lowered the least energy at some Fermi level by over 0.1 eV in 11, in r²SCAN's first supercell. The median of those falls was 0.4 eV (17% of the gap), and the largest 1.9 eV. Counting unstable charges too, 27 of 424 states fell by over 0.1 eV. This record's values include no such further random structures.", "To scale any error here, 0.1 eV is 14% of this crystal's gap in HSE06. The tests and other runs of ours that the methods' notes cite mostly used earlier builds of the programs."], "on r²SCAN+rVV10": ["Aligned by the mean electrostatic potential, HSE06's valence-band top lies 0.11 eV below r²SCAN+rVV10's, and its conduction-band bottom 0.09 eV above r²SCAN+rVV10's, whose gap is 0.52 eV with the supercell's settings. Unless it is said below, a deep level stays put while those edges move, so its depth changes by that edge's shift.", "With r²SCAN+rVV10, VASP also relaxed the states that are stable or nearly so in a larger supercell, of 100 atoms whose images lie 14.0 Å apart, and corrected them likewise. That changed their energies by −0.01 eV at −1. In that cell they and the perfect crystal were last relaxed with four k-points in place of one, which by itself changed their energies by up to 0.08 eV. One k-point had distorted the perfect crystal there, by 0.06 Å (root mean square), which the four undid. The first supercell keeps such a distortion, of 0.04 Å in r²SCAN+rVV10, so its structures are less sure. The results include those changes, while the structures are the first cell's. Any other charge takes the change of the nearest one that was repeated. Counting from the valence-band top, the first cell alone gave (0/−1) shallow, under 0.01 eV from the valence-band top by a hydrogen-like model.", "The level (0/−1) is shallow: no deeper state of its hole was found by a search that began in PBEsol, and a hydrogen-like model with a calculated band mass of 0.18 free-electron masses binds it by under 0.01 eV.", "At a charge of −1, it has 6 Te at 3.18 to 3.23 Å, where Ge had 6 Te at 2.81 to 3.23 Å.", "The chemical potentials rest on energies at 0 K in r²SCAN+rVV10, by our DFT code, of the elements, the host and any competing phases, each relaxed within its symmetry and searched for lower magnetic states in small cells. Those phases were picked from lists of known and predicted crystals by earlier calculations and learned potentials' estimates, so one may have been missed. Unmeasured cells that seem to be only the host with a little of the guest weren't counted.", "The formation energy depends only on the difference between the two chemical potentials, and other pairs may give the same.", "The potentials depend on a compound of which our lists have no measured structure. If it isn't really so stable, the defect would usually cost less."], "on HSE06": ["Our DFT code then relaxed the perfect cell and two of the defect's structures in HSE06, on the same lattice but without dispersion forces. The perfect cell's atoms moved by up to 0.01 Å, which gained 0.01 eV, and the defect's structures were given the same moves beforehand. The valence-band top and the gap of 0.72 eV are HSE06's by our DFT code for the crystal's own cell, whose atoms were relaxed likewise, but on a k-mesh and with its symmetry kept. That hardly changed the gap.", "At each structure's end our DFT code searched for a lower electronic state, with the net spin free. The atoms were held in that search, so it can miss a state that is lower only once they have moved. For the states that count it found none more than 0.03 eV lower.", "With r²SCAN+rVV10, VASP also relaxed the states that are stable or nearly so in a larger supercell, of 100 atoms whose images lie 14.0 Å apart, and corrected them likewise. That changed their energies by −0.01 eV at −1. In that cell they and the perfect crystal were last relaxed with four k-points in place of one, which by itself changed their energies by up to 0.08 eV. One k-point had distorted the perfect crystal there, by 0.06 Å (root mean square), which the four undid. The first supercell keeps such a distortion, of 0.04 Å in r²SCAN+rVV10, so its structures are less sure. HSE06 wasn't run in that cell, and its energies at those charges are given the same changes. Any other charge takes the change of the nearest one that was repeated.", "As the Fermi level rises through the gap, the defect's charge goes from 0 to −1. (0/−1) is shallow: no deeper state of its hole was found, and a hydrogen-like model with a calculated band mass of 0.18 free-electron masses binds it by under 0.01 eV. No positive state was found to be stable in the gap.", "Counting from the valence-band top, the study from r²SCAN+rVV10's energies, in the same gap, has (0/−1) shallow, under 0.01 eV from the valence-band top by a hydrogen-like model.", "At a charge of −1, it has 6 Te at 3.20 to 3.24 Å, where Ge had 6 Te at 2.81 to 3.24 Å.", "In HSE06 some of the charge is in a band at a charge of 0, so that state is left out.", "The defect's own relaxation in HSE06 gained 0.02 eV at −1.", "These further numbers aren't settled. A state at a charge of 0 isn't counted, since some of the charge is in a band. If it is counted, then by HSE06's own states, at 0 and −1, (0/−1) lies 0.26 eV inside the valence band. The energy of so spread a hole depends on the cell. At its one k-point, the perfect crystal's highest filled level lies 0.47 eV below the valence-band top, and the hole gains up to 0.10 eV by exchange with itself.", "A shallow level's depth isn't the hybrid's own, since the model takes the mass and permittivity that the study in r²SCAN used."], "on DD-RSH-CAM": ["Our DFT code then relaxed the perfect cell and two of the defect's structures in DD-RSH-CAM, on the same lattice but without dispersion forces. The perfect cell's atoms moved by up to 0.01 Å, which gained 0.01 eV, and the defect's structures were given the same moves beforehand. The valence-band top and the gap of 0.54 eV are DD-RSH-CAM's by our DFT code for the crystal's own cell, whose atoms were relaxed likewise, but on a k-mesh and with its symmetry kept. That narrowed the gap by 0.01 eV. DD-RSH-CAM's share of exact exchange falls from 100% at short range to 3% at long range, which is the inverse of the crystal's electronic permittivity, and is half way between at 0.4 Å.", "At each structure's end our DFT code searched for a lower electronic state, with the net spin free. The atoms were held in that search, so it can miss a state that is lower only once they have moved. For the states that count it found none more than 0.03 eV lower.", "With r²SCAN+rVV10, VASP also relaxed the states that are stable or nearly so in a larger supercell, of 100 atoms whose images lie 14.0 Å apart, and corrected them likewise. That changed their energies by −0.01 eV at −1. In that cell they and the perfect crystal were last relaxed with four k-points in place of one, which by itself changed their energies by up to 0.08 eV. One k-point had distorted the perfect crystal there, by 0.06 Å (root mean square), which the four undid. The first supercell keeps such a distortion, of 0.04 Å in r²SCAN+rVV10, so its structures are less sure. DD-RSH-CAM wasn't run in that cell, and its energies at those charges are given the same changes. Any other charge takes the change of the nearest one that was repeated.", "As the Fermi level rises through the gap, the defect's charge goes from 0 to −1. (0/−1) is shallow: no deeper state of its hole was found, and a hydrogen-like model with a calculated band mass of 0.18 free-electron masses binds it by under 0.01 eV. No positive state was found to be stable in the gap.", "Counting from the valence-band top, the study from r²SCAN+rVV10's energies, in HSE06's gap of 0.7 eV, has (0/−1) shallow, under 0.01 eV from the valence-band top by a hydrogen-like model.", "At a charge of −1, it has 6 Te at 3.19 to 3.25 Å, where Ge had 6 Te at 2.82 to 3.22 Å.", "In DD-RSH-CAM some of the charge is in a band at a charge of 0, so that state is left out.", "The defect's own relaxation in DD-RSH-CAM gained 0.02 eV at −1.", "These further numbers aren't settled. A state at a charge of 0 isn't counted, since some of the charge is in a band. If it is counted, then by DD-RSH-CAM's own states, at 0 and −1, (0/−1) lies 0.30 eV inside the valence band. The energy of so spread a hole depends on the cell. At its one k-point, the perfect crystal's highest filled level lies 0.46 eV below the valence-band top, and the hole gains up to 0.05 eV by exchange with itself.", "A shallow level's depth isn't the hybrid's own, since the model takes the mass and permittivity that the study in r²SCAN used."]}, "run_times": ["HSE06 single point, with a search for lower states, in our DFT code (50 atoms): 167 s on 8 vCPUs (AMD EPYC).", "HSE06 relaxation, with a search for lower states, in our DFT code (50 atoms): 144 s on 8 vCPUs (AMD EPYC).", "HSE06 band edges of the host in our DFT code (2 atoms): 6 s on 16 vCPUs (AMD EPYC).", "HSE06 relaxation of the host's own cell in our DFT code (2 atoms): 12 s on 8 vCPUs (AMD EPYC).", "HSE06 band edges of the host in our DFT code (2 atoms): 37 s on 8 vCPUs (Intel Xeon).", "HSE06 relaxation, with a search for lower states, in our DFT code, 2 runs (50 atoms): 13 to 14 s each on one H200.", "DD-RSH-CAM single point, with a search for lower states, in our DFT code (50 atoms): 220 s on 8 vCPUs (AMD EPYC).", "DD-RSH-CAM relaxation, with a search for lower states, in our DFT code (50 atoms): 124 s on 8 vCPUs (AMD EPYC).", "DD-RSH-CAM band edges of the host in our DFT code (2 atoms): 9 s on 16 vCPUs (AMD EPYC).", "DD-RSH-CAM relaxation of the host's own cell in our DFT code (2 atoms): 9 s on 8 vCPUs (AMD EPYC).", "DD-RSH-CAM band edges of the host in our DFT code (2 atoms): 42 s on 8 vCPUs (Intel Xeon).", "DD-RSH-CAM relaxation, with a search for lower states, in our DFT code, 2 runs (50 atoms): 17 to 19 s each on one H200.", "HSE06 single point of a reference in our DFT code, 2 runs (1 to 2 atoms): 9 to 16 s each on 8 vCPUs (AMD EPYC).", "r²SCAN+rVV10 single point, with a search for lower states, in our DFT code, 2 runs (50 atoms): 101 to 102 s each on 8 vCPUs (Intel Xeon).", "r²SCAN+rVV10 single point of a reference in our DFT code, 2 runs (1 to 2 atoms): 3 to 5 s each on 8 vCPUs (Intel Xeon)."]}